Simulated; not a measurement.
{"material": "amorphous SiO₂/largely crystalline HfO₂ with an oxide layer of 75% Ac and 25% Ce", "family": "dipole layers between amorphous silica and largely crystalline hafnia", "design": {"dopant": "Ac", "codopant": "Ce", "share": 25}, "added_cations_1e14_per_cm2": {"Ac": 5.44, "Ce": 1.81}, "method": "Learned potentials made this structure. NEP89 quenched the two films, and PET-MAD relaxed them, and then, with every mass set to 25 u, melted the middle of the stack at 5000 K, held it at 3200 K for 4.5 ps, cooled it to 1400 K in 9 ps and then to 100 K, and relaxed it. r²SCAN at 500 eV (PAW, Γ point, dipole correction) then relaxed it for up to 12 steps, towards 0.12 eV/Å. Atoms tagged 0 stayed where the potentials put them, and those tagged 2 moved as one body. The undoped stacks' and crystalline oxides' values were calculated beforehand in the DFT code, with the same PAW files. A threshold shift is the vacuum step of a blank, which is the same stack with a layer of HfO₂, less this stack's.", "check_against_measurements": "This method missed its check: for six elements, differences between mean shifts were 0.32 V off, where 0.25 was allowed and predicting no change gives 0.44. That supports a large change's direction, and not its size. The other quantities are unchecked. No measured shift was compared for Ac. No measured shift was compared for Ce.", "limits": "There is no silicon channel, gate metal or fixed charge, and the layer was put at the interface by hand. The potentials have no explicit long-range electrostatics. PET-MAD's energies favour large dipoles more than r²SCAN's do, so it probably exaggerates differences between layers. The slab's free faces can set its gap. The melt's height is fixed by an assumed volume for each oxide, which the added thickness mostly repeats.", "note": "This is one small glass. Its step scatters from glass to glass by 0.6 to 1.2 V, depending on the layer, so only the mean of many is a prediction. A state's shares are as the DFT code divides it among the atoms, and another division would give other shares.", "zero_of_the_shifts": "The blank only adds HfO₂ to HfO₂, which should shift nothing, yet its vacuum step lies 0.26 ± 0.05 V from that of the stack with no layer, for an unknown cause. So the zero of these shifts is unsure by about that much, and those from the blank were mostly more negative than the measured ones.", "threshold_shift_of_all_cells_V": {"mean": -0.518, "standard_error": 0.067, "cells": 126, "mean_from_the_stack_with_no_layer": -0.249}, "r2SCAN": {"vacuum_step_hafnia_less_silica_eV": -0.656, "slab_gap_eV": 1.601, "highest_filled_state_shares": {"O": 0.95, "Si": 0.02, "Hf": 0.0, "Ac": 0.03, "Ce": 0.0}, "lowest_empty_state_shares": {"O": 0.04, "Si": 0.0, "Hf": 0.0, "Ac": 0.0, "Ce": 0.96}, "threshold_shift_V": -0.639, "largest_force_left_eV_per_angstrom": 0.225, "dopants": {"Ac": {"effective_coordination_number": 5.62, "oxygen_bond_angstrom": 2.523, "share_of_its_oxygens_on_Si": 0.57, "share_of_its_oxygens_on_Hf": 0.5}, "Ce": {"effective_coordination_number": 4.54, "oxygen_bond_angstrom": 2.213, "share_of_its_oxygens_on_Si": 0.08, "share_of_its_oxygens_on_Hf": 0.92}}, "Si_O_Si_bridges": 42, "oxygens_on_one_Si": 12, "O_O_bonds": 0}, "structure_from_the_learned_potentials": {"cell_angstrom": [10.5, 10.5, 29.0], "elements": "O O Si O O O O Si O O O Si O O O Si O Si Si O O O O O O O Si O Si Si O O O Si O O Si O Si O Si O O O O Si O O Si O Si O O O O Si O O Si O O Si Si O O Si Si O Si Si O O O O Hf O O O O O O O O O Hf Hf O Hf Hf O O Hf O Hf O O O Hf O Hf Hf O O O O O O Hf Hf O O O Hf Hf O O Hf O Hf O O Hf O O O Hf O O O O Hf Hf O Hf O O O Hf O O O O Hf Hf Ac O O Ce O O Ac Ac O O O O Ce O O Ac Ac Ac O O O", "tags": "100010011000011001001011001001101010111110011001111100111000010011110011221211122212221211122112112121212221221112121211222212211112221121112121111111111111111111111", "positions_angstrom": [[6.393, 9.018, 9.711], [10.329, 9.98, 5.24], [3.38, 1.358, 5.943], [6.757, 5.049, 8.137], [0.66, 9.471, 9.836], [6.169, 8.656, 5.44], [4.841, 9.188, 7.622], [3.574, 9.158, 11.506], [4.169, 1.693, 16.306], [3.032, 5.545, 5.015], [8.821, 7.913, 5.316], [7.364, 7.682, 5.983], [7.902, 3.769, 6.168], [8.028, 6.989, 10.126], [1.722, 4.233, 11.51], [0.332, 0.782, 6.058], [10.494, 8.426, 7.348], [4.102, 2.095, 8.973], [10.331, 9.633, 8.437], [9.469, 2.91, 8.164], [0.404, 2.375, 10.304], [4.723, 3.605, 8.764], [4.784, 5.96, 10.003], [5.251, 0.932, 9.27], [10.488, 4.592, 6.46], [1.016, 7.548, 5.049], [10.249, 3.561, 9.436], [3.54, 8.05, 5.677], [9.413, 3.357, 6.603], [4.632, 6.396, 11.598], [4.793, 9.856, 12.306], [0.295, 0.471, 7.662], [3.032, 2.187, 10.168], [10.304, 8.426, 5.718], [4.072, 5.236, 12.577], [1.853, 0.997, 5.622], [0.671, 9.061, 11.413], [3.474, 7.541, 11.746], [10.35, 10.017, 14.107], [9.631, 0.974, 14.293], [1.792, 2.666, 11.178], [9.912, 2.078, 5.736], [6.963, 6.157, 5.679], [6.73, 4.53, 10.626], [0.895, 4.594, 8.918], [3.625, 4.202, 5.781], [1.872, 6.428, 7.18], [2.111, 9.609, 11.958], [7.701, 8.267, 9.097], [3.802, 9.386, 9.94], [5.69, 4.77, 9.342], [0.341, 7.524, 11.734], [3.558, 1.579, 7.55], [3.666, 2.724, 5.091], [4.81, 1.832, 13.432], [5.099, 9.809, 9.086], [10.131, 9.809, 12.468], [4.324, 0.111, 5.476], [2.386, 6.914, 5.696], [5.187, 4.408, 6.148], [7.48, 7.823, 7.582], [8.123, 5.457, 10.847], [4.714, 9.126, 6.021], [2.556, 3.998, 7.004], [8.31, 5.637, 12.436], [8.02, 1.215, 14.438], [5.398, 0.335, 13.466], [1.848, 1.863, 12.552], [6.7, 4.818, 6.525], [1.29, 4.928, 7.416], [9.272, 4.537, 10.253], [8.818, 9.443, 9.058], [6.385, 5.757, 23.921], [1.134, 8.511, 22.16], [5.7, 0.444, 16.708], [1.126, 5.783, 21.969], [0.365, 5.025, 15.099], [7.301, 7.289, 15.022], [8.81, 2.047, 19.292], [4.638, 8.513, 22.149], [4.637, 0.538, 21.964], [6.385, 0.507, 23.916], [4.789, 0.189, 18.508], [2.882, 5.758, 23.915], [9.887, 9.631, 22.458], [8.133, 1.794, 23.554], [6.416, 4.621, 20.308], [8.133, 7.042, 23.551], [1.284, 6.676, 19.974], [4.673, 3.266, 18.935], [10.133, 4.523, 20.263], [4.634, 1.795, 23.547], [4.633, 3.261, 22.158], [4.363, 1.385, 20.003], [3.184, 3.962, 15.421], [9.884, 8.195, 23.985], [9.838, 7.218, 20.232], [8.048, 0.248, 19.843], [6.382, 8.198, 23.973], [4.531, 5.412, 19.627], [4.634, 7.048, 23.542], [8.838, 7.162, 17.357], [6.382, 2.948, 23.982], [2.262, 1.819, 19.827], [1.13, 3.258, 22.158], [9.882, 5.754, 23.921], [8.14, 8.508, 22.16], [1.838, 5.12, 16.47], [9.88, 4.377, 22.451], [9.881, 2.946, 23.978], [1.234, 0.064, 17.685], [6.469, 2.363, 17.25], [7.171, 3.1, 19.03], [2.881, 4.379, 22.451], [3.36, 7.125, 19.966], [2.888, 8.197, 23.972], [4.741, 3.576, 16.814], [9.888, 0.505, 23.93], [1.238, 10.445, 19.67], [1.307, 9.958, 14.748], [2.882, 2.947, 23.978], [2.887, 9.63, 22.447], [8.14, 0.532, 21.973], [4.636, 5.782, 21.965], [5.785, 6.932, 19.07], [1.133, 1.794, 23.55], [2.889, 0.506, 23.915], [3.562, 8.469, 17.485], [9.442, 8.878, 14.847], [1.174, 6.234, 18.018], [1.108, 3.447, 19.489], [6.384, 4.379, 22.452], [8.131, 3.254, 22.158], [1.131, 7.044, 23.549], [9.888, 10.048, 20.37], [1.284, 8.517, 19.154], [8.132, 5.782, 21.969], [8.074, 8.766, 16.531], [5.923, 4.733, 15.579], [3.171, 9.916, 20.322], [1.13, 0.536, 21.969], [5.04, 10.091, 14.86], [6.391, 9.63, 22.447], [4.657, 8.649, 19.279], [8.524, 5.198, 15.903], [2.404, 6.9, 15.464], [7.772, 2.787, 14.428], [1.498, 8.558, 16.97], [7.068, 0.435, 13.24], [1.198, 3.512, 17.561], [1.543, 5.875, 13.012], [7.95, 8.032, 12.863], [8.274, 9.95, 18.076], [6.102, 8.886, 17.014], [6.368, 9.444, 20.307], [3.954, 5.351, 17.579], [8.161, 6.389, 19.632], [2.567, 4.653, 20.198], [7.537, 0.341, 15.708], [2.341, 1.703, 14.759], [4.856, 7.183, 15.816], [5.989, 3.94, 13.275], [7.989, 4.722, 18.108], [6.377, 1.619, 20.175], [5.96, 6.964, 12.267]]}, "structure_after_r2SCAN": {"cell_angstrom": [10.5, 10.5, 29.0], "elements": "O O Si O O O O Si O O O Si O O O Si O Si Si O O O O O O O Si O Si Si O O O Si O O Si O Si O Si O O O O Si O O Si O Si O O O O Si O O Si O O Si Si O O Si Si O Si Si O O O O Hf O O O O O O O O O Hf Hf O Hf Hf O O Hf O Hf O O O Hf O Hf Hf O O O O O O Hf Hf O O O Hf Hf O O Hf O Hf O O Hf O O O Hf O O O O Hf Hf O Hf O O O Hf O O O O Hf Hf Ac O O Ce O O Ac Ac O O O O Ce O O Ac Ac Ac O O O", "tags": "100010011000011001001011001001101010111110011001111100111000010011110011221211122212221211122112112121212221221112121211222212211112221121112121111111111111111111111", "positions_angstrom": [[6.393, 9.042, 9.695], [10.329, 9.98, 5.24], [3.38, 1.358, 5.943], [6.757, 5.049, 8.137], [0.717, 9.472, 9.772], [6.169, 8.656, 5.44], [4.841, 9.188, 7.622], [3.547, 9.225, 11.388], [4.089, 1.927, 15.965], [3.032, 5.545, 5.015], [8.821, 7.913, 5.316], [7.364, 7.682, 5.983], [7.902, 3.769, 6.168], [8.039, 6.988, 10.075], [1.689, 4.227, 11.365], [0.332, 0.782, 6.058], [10.494, 8.426, 7.348], [4.094, 2.095, 8.987], [10.331, 9.633, 8.437], [9.469, 2.91, 8.164], [0.393, 2.336, 10.288], [4.723, 3.605, 8.764], [4.799, 6.081, 9.8], [5.295, 0.969, 9.23], [10.488, 4.592, 6.46], [1.016, 7.548, 5.049], [10.247, 3.548, 9.455], [3.54, 8.05, 5.677], [9.413, 3.357, 6.603], [4.623, 6.498, 11.4], [4.858, 9.815, 12.124], [0.295, 0.471, 7.662], [3.032, 2.144, 10.189], [10.304, 8.426, 5.718], [4.024, 5.305, 12.288], [1.853, 0.997, 5.622], [0.674, 9.139, 11.358], [3.432, 7.608, 11.537], [10.351, 10.192, 13.912], [9.631, 1.136, 14.166], [1.769, 2.639, 11.205], [9.912, 2.078, 5.736], [6.963, 6.157, 5.679], [6.686, 4.587, 10.606], [0.861, 4.604, 8.902], [3.625, 4.202, 5.781], [1.872, 6.428, 7.18], [2.112, 9.672, 11.91], [7.696, 8.277, 9.086], [3.737, 9.505, 9.827], [5.67, 4.8, 9.306], [0.243, 7.64, 11.717], [3.558, 1.579, 7.55], [3.666, 2.724, 5.091], [4.893, 1.831, 13.079], [5.108, 9.852, 9.066], [10.117, 10.002, 12.289], [4.324, 0.111, 5.476], [2.386, 6.914, 5.696], [5.187, 4.408, 6.148], [7.48, 7.823, 7.582], [8.11, 5.474, 10.843], [4.714, 9.126, 6.021], [2.556, 3.998, 7.004], [8.301, 5.699, 12.418], [8.004, 1.317, 14.268], [5.42, 0.358, 13.246], [1.781, 1.946, 12.634], [6.7, 4.818, 6.525], [1.29, 4.928, 7.416], [9.224, 4.508, 10.252], [8.822, 9.446, 9.061], [6.598, 5.989, 23.595], [1.348, 8.743, 21.835], [5.614, 0.672, 16.389], [1.339, 6.015, 21.643], [0.421, 5.105, 14.943], [7.27, 7.552, 14.832], [8.83, 2.146, 18.698], [4.851, 8.745, 21.823], [4.85, 0.77, 21.638], [6.598, 0.739, 23.591], [4.881, 0.498, 18.232], [3.095, 5.99, 23.589], [10.1, 9.863, 22.132], [8.346, 2.026, 23.228], [6.623, 4.83, 19.97], [8.346, 7.275, 23.225], [1.556, 7.038, 19.751], [4.836, 3.53, 18.644], [10.217, 4.596, 19.973], [4.848, 2.028, 23.222], [4.846, 3.494, 21.832], [4.514, 1.671, 19.746], [3.198, 4.296, 15.115], [10.097, 8.428, 23.66], [10.069, 7.409, 19.95], [8.261, 0.437, 19.501], [6.595, 8.43, 23.647], [4.752, 5.677, 19.336], [4.847, 7.28, 23.216], [8.916, 7.232, 17.044], [6.595, 3.18, 23.656], [2.41, 2.144, 19.502], [1.343, 3.491, 21.832], [10.094, 5.986, 23.595], [8.353, 8.74, 21.834], [1.911, 5.38, 16.274], [10.093, 4.61, 22.125], [10.094, 3.178, 23.652], [1.42, 0.454, 17.33], [6.422, 2.563, 16.871], [7.215, 3.262, 18.624], [3.094, 4.611, 22.125], [3.604, 7.436, 19.617], [3.101, 8.43, 23.646], [4.713, 3.796, 16.517], [10.101, 0.738, 23.604], [1.456, 10.755, 19.341], [1.307, 10.164, 14.565], [3.095, 3.179, 23.652], [3.1, 9.862, 22.121], [8.353, 0.764, 21.647], [4.848, 6.015, 21.639], [5.995, 7.13, 18.664], [1.346, 2.026, 23.224], [3.102, 0.738, 23.589], [3.639, 8.818, 17.144], [9.466, 9.058, 14.666], [1.26, 6.046, 18.08], [1.342, 3.862, 19.135], [6.597, 4.611, 22.126], [8.344, 3.487, 21.832], [1.344, 7.277, 23.224], [10.131, 10.366, 20.075], [1.425, 8.794, 18.75], [8.345, 6.014, 21.643], [8.112, 8.906, 16.332], [5.926, 4.929, 15.351], [3.334, 10.183, 20.004], [1.343, 0.768, 21.643], [5.065, 10.14, 14.653], [6.604, 9.863, 22.121], [4.943, 8.915, 18.876], [8.485, 5.304, 15.468], [2.337, 7.176, 15.306], [7.733, 2.878, 14.186], [1.616, 8.951, 16.582], [7.124, 0.413, 13.104], [1.498, 3.57, 17.195], [1.609, 5.923, 12.834], [7.943, 8.208, 12.632], [8.685, 9.878, 17.9], [6.164, 9.156, 16.962], [6.556, 9.684, 19.97], [3.972, 5.586, 17.316], [8.479, 6.459, 19.212], [2.849, 4.915, 19.982], [7.549, 0.498, 15.592], [1.845, 2.102, 15.032], [4.917, 7.38, 15.591], [5.84, 3.947, 13.059], [8.197, 4.809, 17.763], [6.534, 1.839, 19.885], [5.934, 7.052, 12.095]]}, "run_times": ["melt and quench of 2 cells with the learned potential PET-MAD, 64 runs (165 atoms): 2,107 to 7,137 s each on 4 vCPUs (AMD EPYC, Intel Xeon).", "r²SCAN relaxation, 128 runs (165 atoms): 450 to 18,720 s each on 16 vCPUs (AMD EPYC, Intel Xeon).", "HSE06 single point, 4 runs (165 atoms): 809 to 3,202 s each on 16 vCPUs (AMD EPYC, Intel Xeon)."]}